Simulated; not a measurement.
{"material": "amorphous SiO₂/largely crystalline HfO₂ with an oxide layer of 75% In and 25% La", "family": "dipole layers between amorphous silica and largely crystalline hafnia", "design": {"dopant": "La", "codopant": "In", "share": 75}, "added_cations_1e14_per_cm2": {"In": 5.44, "La": 1.81}, "method": "Learned potentials made this structure. NEP89 quenched the two films, and PET-MAD relaxed them, and then, with every mass set to 25 u, melted the middle of the stack at 5000 K, held it at 3200 K for 4.5 ps, cooled it to 1400 K in 9 ps and then to 100 K, and relaxed it. r²SCAN at 500 eV (PAW, Γ point, dipole correction) then relaxed it for up to 12 steps, towards 0.12 eV/Å. Atoms tagged 0 stayed where the potentials put them, and those tagged 2 moved as one body. The undoped stacks' and crystalline oxides' values were calculated beforehand in the DFT code, with the same PAW files. A threshold shift is the vacuum step of a blank, which is the same stack with a layer of HfO₂, less this stack's.", "check_against_measurements": "This method missed its check: for six elements, differences between mean shifts were 0.32 V off, where 0.25 was allowed and predicting no change gives 0.44. That supports a large change's direction, and not its size. The other quantities are unchecked. No measured shift was compared for In.", "limits": "There is no silicon channel, gate metal or fixed charge, and the layer was put at the interface by hand. The potentials have no explicit long-range electrostatics. PET-MAD's energies favour large dipoles more than r²SCAN's do, so it probably exaggerates differences between layers. The slab's free faces can set its gap. The melt's height is fixed by an assumed volume for each oxide, which the added thickness mostly repeats.", "note": "This is one small glass. Its step scatters from glass to glass by 0.6 to 1.2 V, depending on the layer, so only the mean of many is a prediction. A state's shares are as the DFT code divides it among the atoms, and another division would give other shares.", "zero_of_the_shifts": "The blank only adds HfO₂ to HfO₂, which should shift nothing, yet its vacuum step lies 0.26 ± 0.05 V from that of the stack with no layer, for an unknown cause. So the zero of these shifts is unsure by about that much, and those from the blank were mostly more negative than the measured ones. This layer's mean shift is negative from the blank and positive from the stack with no layer, so the calculation doesn't show which way it moves a threshold.", "threshold_shift_of_all_cells_V": {"mean": -0.252, "standard_error": 0.069, "cells": 127, "mean_from_the_stack_with_no_layer": 0.016}, "r2SCAN": {"vacuum_step_hafnia_less_silica_eV": -3.179, "slab_gap_eV": 2.011, "highest_filled_state_shares": {"O": 0.95, "Si": 0.03, "Hf": 0.0, "In": 0.01, "La": 0.01}, "lowest_empty_state_shares": {"O": 0.54, "Si": 0.0, "Hf": 0.17, "In": 0.28, "La": 0.01}, "threshold_shift_V": 2.228, "largest_force_left_eV_per_angstrom": 0.093, "dopants": {"In": {"effective_coordination_number": 4.38, "oxygen_bond_angstrom": 2.093, "share_of_its_oxygens_on_Si": 0.35, "share_of_its_oxygens_on_Hf": 0.73}, "La": {"effective_coordination_number": 5.2, "oxygen_bond_angstrom": 2.445, "share_of_its_oxygens_on_Si": 0.42, "share_of_its_oxygens_on_Hf": 0.67}}, "Si_O_Si_bridges": 40, "oxygens_on_one_Si": 16, "O_O_bonds": 0}, "structure_from_the_learned_potentials": {"cell_angstrom": [10.5, 10.5, 29.0], "elements": "O O O O Si O O Si O O O Si O O Si O O Si O O O O O O O O O O Si O Si O Si O O Si O Si O O O O Si O Si O O Si O O Si Si Si O O Si O O O O O Si Si O Si Si O Si Si Si O O O O O O O O O O Hf Hf Hf Hf Hf O Hf O O Hf Hf O O O O O O O O Hf O O O Hf Hf O Hf O O Hf Hf O Hf O O Hf O O O O O O Hf O O Hf Hf Hf O O Hf Hf Hf O Hf O O O O O O O O O O O In In O In In O La O La In O In O O O O O O", "tags": "01000010101100001000110010110110011101110110101010101000111111100011011021212121222121112212122222112212122111122221211112211211211122221111122111111111111111111111", "positions_angstrom": [[1.927, 1.31, 7.583], [8.088, 9.521, 12.329], [3.949, 4.829, 5.812], [0.362, 1.265, 5.462], [1.901, 1.433, 5.95], [4.692, 8.739, 5.328], [6.532, 6.929, 12.026], [2.369, 4.428, 5.942], [2.428, 5.561, 20.269], [0.579, 6.617, 7.386], [8.83, 8.402, 15.557], [5.4, 7.502, 12.997], [9.398, 4.539, 7.163], [5.057, 4.369, 8.013], [8.849, 8.543, 6.008], [2.846, 0.21, 5.436], [0.974, 0.063, 9.715], [0.757, 1.27, 8.7], [10.086, 7.746, 5.287], [2.122, 8.178, 5.807], [6.886, 4.243, 13.882], [8.8, 5.952, 14.376], [7.41, 8.107, 5.375], [7.438, 3.297, 8.388], [5.329, 2.631, 9.939], [5.612, 6.641, 6.622], [4.74, 7.939, 9.504], [2.348, 8.602, 10.385], [5.364, 5.053, 6.582], [1.597, 4.064, 11.565], [0.692, 0.022, 13.371], [6.166, 9.104, 7.446], [8.04, 3.655, 6.911], [0.653, 2.618, 9.527], [0.94, 6.399, 12.052], [8.8, 8.318, 9.208], [9.86, 1.13, 7.895], [9.486, 6.856, 15.493], [9.776, 0.184, 14.202], [0.363, 5.311, 9.528], [2.357, 2.89, 5.389], [8.086, 9.698, 9.714], [7.343, 6.068, 10.915], [6.804, 4.389, 6.101], [1.417, 5.511, 10.785], [1.598, 4.3, 7.398], [1.744, 10.018, 14.487], [5.981, 8.136, 6.138], [6.619, 0.823, 11.311], [1.528, 5.65, 5.187], [5.227, 1.136, 10.554], [9.491, 1.085, 6.308], [6.069, 3.803, 9.145], [8.904, 10.156, 5.856], [3.611, 9.394, 7.634], [0.962, 7.053, 5.869], [0.578, 9.536, 12.117], [10.264, 8.271, 9.897], [7.998, 7.024, 9.799], [9.192, 1.168, 11.274], [6.388, 5.008, 10.177], [8.05, 0.095, 11.09], [3.551, 7.585, 10.574], [8.875, 8.168, 7.582], [4.966, 9.235, 8.525], [0.256, 5.11, 7.901], [2.928, 6.091, 10.366], [8.377, 4.677, 13.37], [3.306, 9.262, 6.034], [0.892, 9.216, 10.552], [5.134, 0.088, 9.339], [8.444, 2.309, 6.088], [2.575, 6.57, 23.751], [2.529, 10.267, 20.108], [2.571, 1.321, 23.754], [0.114, 3.604, 16.604], [6.072, 9.011, 23.809], [3.676, 3.654, 13.712], [4.32, 1.361, 21.799], [9.179, 2.686, 19.0], [9.573, 5.199, 22.279], [4.323, 2.614, 23.383], [0.824, 7.863, 23.381], [5.1, 4.542, 14.77], [7.822, 7.864, 23.381], [9.804, 8.165, 19.244], [9.496, 4.547, 17.968], [9.783, 5.142, 19.987], [7.822, 1.363, 21.798], [0.823, 2.613, 23.382], [0.766, 9.681, 19.202], [2.573, 9.011, 23.813], [9.644, 3.65, 13.397], [0.824, 4.085, 21.993], [0.819, 1.362, 21.797], [2.573, 3.762, 23.811], [9.572, 6.568, 23.751], [7.82, 6.613, 21.796], [8.507, 10.494, 17.918], [2.765, 10.484, 16.11], [6.071, 6.57, 23.751], [9.573, 3.759, 23.804], [0.907, 10.303, 17.369], [2.575, 10.449, 22.284], [7.896, 9.703, 14.219], [6.072, 1.321, 23.754], [6.073, 5.2, 22.28], [7.419, 0.712, 15.389], [7.779, 4.191, 17.219], [5.934, 4.153, 17.913], [0.728, 6.548, 19.688], [7.822, 9.336, 21.993], [6.073, 10.45, 22.283], [9.573, 9.008, 23.804], [6.073, 3.761, 23.808], [7.84, 1.126, 19.474], [4.321, 6.611, 21.794], [5.016, 3.164, 16.317], [1.265, 1.519, 12.97], [2.758, 5.154, 15.785], [5.975, 5.101, 19.854], [4.322, 4.084, 21.994], [4.322, 7.862, 23.381], [5.681, 5.676, 16.479], [6.585, 8.455, 17.373], [7.823, 2.614, 23.382], [8.445, 8.508, 17.664], [4.412, 9.84, 19.416], [4.323, 9.334, 21.994], [4.543, 7.94, 19.131], [2.252, 3.686, 17.207], [4.268, 6.09, 19.675], [9.574, 10.449, 22.281], [0.827, 9.336, 21.995], [2.573, 5.199, 22.281], [7.822, 4.086, 21.992], [1.026, 5.483, 17.978], [6.093, 8.562, 14.109], [9.784, 0.323, 20.164], [6.482, 2.119, 18.358], [1.806, 7.962, 18.69], [9.573, 1.317, 23.754], [0.822, 6.61, 21.797], [9.129, 6.529, 17.072], [4.791, 6.453, 14.088], [6.198, 10.45, 20.109], [0.38, 2.572, 20.174], [3.403, 1.677, 13.3], [1.831, 2.773, 18.897], [5.733, 1.216, 16.44], [5.288, 7.637, 15.992], [3.992, 0.976, 11.545], [1.355, 4.946, 13.735], [4.278, 0.651, 14.943], [9.96, 1.436, 16.241], [2.065, 6.927, 16.71], [0.563, 6.904, 15.267], [0.069, 2.621, 11.468], [2.093, 1.933, 16.179], [4.165, 7.929, 12.063], [3.885, 4.733, 18.235], [8.386, 5.219, 11.829], [3.393, 8.419, 16.241], [4.281, 0.186, 17.649]]}, "structure_after_r2SCAN": {"cell_angstrom": [10.5, 10.5, 29.0], "elements": "O O O O Si O O Si O O O Si O O Si O O Si O O O O O O O O O O Si O Si O Si O O Si O Si O O O O Si O Si O O Si O O Si Si Si O O Si O O O O O Si Si O Si Si O Si Si Si O O O O O O O O O O Hf Hf Hf Hf Hf O Hf O O Hf Hf O O O O O O O O Hf O O O Hf Hf O Hf O O Hf Hf O Hf O O Hf O O O O O O Hf O O Hf Hf Hf O O Hf Hf Hf O Hf O O O O O O O O O O O In In O In In O La O La In O In O O O O O O", "tags": "01000010101100001000110010110110011101110110101010101000111111100011011021212121222121112212122222112212122111122221211112211211211122221111122111111111111111111111", "positions_angstrom": [[1.927, 1.31, 7.583], [8.037, 9.423, 12.261], [3.949, 4.829, 5.812], [0.362, 1.265, 5.462], [1.901, 1.433, 5.95], [4.692, 8.739, 5.328], [6.687, 6.841, 12.047], [2.369, 4.428, 5.942], [2.612, 5.288, 20.103], [0.579, 6.617, 7.386], [8.908, 8.181, 15.493], [5.491, 7.358, 12.964], [9.398, 4.539, 7.163], [5.057, 4.369, 8.013], [8.849, 8.543, 6.008], [2.846, 0.21, 5.436], [1.051, 0.072, 9.722], [0.757, 1.27, 8.7], [10.086, 7.746, 5.287], [2.122, 8.178, 5.807], [7.018, 4.026, 13.77], [8.867, 5.789, 14.273], [7.41, 8.107, 5.375], [7.438, 3.297, 8.388], [5.33, 2.641, 9.945], [5.612, 6.641, 6.622], [4.812, 7.922, 9.488], [2.439, 8.548, 10.338], [5.364, 5.053, 6.582], [1.73, 3.963, 11.479], [0.779, -0.15, 13.277], [6.166, 9.104, 7.446], [8.04, 3.655, 6.911], [0.602, 2.62, 9.515], [1.084, 6.29, 12.018], [8.853, 8.29, 9.189], [9.86, 1.13, 7.895], [9.578, 6.655, 15.397], [9.874, -0.071, 14.127], [0.397, 5.288, 9.528], [2.357, 2.89, 5.389], [8.143, 9.666, 9.692], [7.435, 5.996, 10.878], [6.804, 4.389, 6.101], [1.519, 5.419, 10.718], [1.598, 4.3, 7.398], [1.846, 9.81, 14.372], [5.981, 8.136, 6.138], [6.716, 0.872, 11.239], [1.528, 5.65, 5.187], [5.291, 1.132, 10.518], [9.491, 1.085, 6.308], [6.07, 3.802, 9.134], [8.904, 10.156, 5.856], [3.611, 9.394, 7.634], [0.962, 7.053, 5.869], [0.651, 9.373, 12.036], [10.352, 8.249, 9.792], [8.102, 6.982, 9.807], [9.306, 1.016, 11.363], [6.397, 5.011, 10.162], [8.096, 0.048, 11.064], [3.624, 7.508, 10.522], [8.875, 8.168, 7.582], [4.966, 9.235, 8.525], [0.256, 5.11, 7.901], [3.006, 6.022, 10.266], [8.486, 4.517, 13.257], [3.306, 9.262, 6.034], [0.981, 9.168, 10.459], [5.184, 0.09, 9.312], [8.444, 2.309, 6.088], [2.772, 6.268, 23.569], [2.73, 9.971, 19.947], [2.768, 1.019, 23.572], [0.286, 3.356, 16.456], [6.27, 8.708, 23.628], [3.802, 3.503, 13.631], [4.517, 1.058, 21.618], [9.343, 2.404, 18.817], [9.771, 4.897, 22.098], [4.52, 2.311, 23.202], [1.021, 7.56, 23.199], [5.253, 4.35, 14.656], [8.019, 7.561, 23.199], [9.983, 7.899, 19.129], [9.658, 4.281, 17.81], [9.953, 4.862, 19.843], [8.019, 1.061, 21.617], [1.02, 2.31, 23.2], [0.961, 9.41, 19.039], [2.771, 8.709, 23.631], [9.768, 3.516, 13.304], [1.022, 3.782, 21.811], [1.016, 1.06, 21.616], [2.771, 3.46, 23.629], [9.769, 6.265, 23.57], [8.018, 6.31, 21.615], [8.68, 10.217, 17.767], [2.91, 10.239, 15.959], [6.268, 6.267, 23.569], [9.77, 3.456, 23.623], [1.082, 10.078, 17.239], [2.773, 10.147, 22.103], [7.979, 9.516, 14.145], [6.27, 1.018, 23.572], [6.27, 4.897, 22.098], [7.57, 0.554, 15.29], [7.956, 3.91, 17.042], [6.122, 3.871, 17.778], [0.889, 6.274, 19.527], [8.02, 9.034, 21.812], [6.27, 10.147, 22.102], [9.771, 8.705, 23.623], [6.271, 3.459, 23.626], [8.002, 0.846, 19.298], [4.518, 6.308, 21.612], [5.186, 2.94, 16.173], [1.321, 1.371, 12.941], [2.92, 4.953, 15.706], [6.168, 4.821, 19.715], [4.52, 3.782, 21.812], [4.52, 7.559, 23.2], [5.853, 5.449, 16.413], [6.695, 8.245, 17.352], [8.021, 2.311, 23.2], [8.56, 8.228, 17.592], [4.605, 9.535, 19.241], [4.52, 9.032, 21.813], [4.659, 7.636, 18.933], [2.433, 3.432, 17.064], [4.443, 5.787, 19.502], [9.772, 10.147, 22.1], [1.024, 9.033, 21.813], [2.771, 4.896, 22.099], [8.02, 3.783, 21.81], [1.178, 5.221, 17.837], [6.163, 8.404, 14.106], [9.973, 0.057, 19.996], [6.645, 1.851, 18.226], [1.963, 7.698, 18.535], [9.771, 1.015, 23.572], [1.019, 6.308, 21.615], [9.251, 6.273, 16.972], [4.916, 6.265, 14.033], [6.392, 10.145, 19.94], [0.542, 2.251, 19.981], [3.451, 1.536, 13.258], [2.031, 2.525, 18.764], [5.847, 0.978, 16.291], [5.416, 7.41, 15.958], [4.078, 0.877, 11.516], [1.521, 4.807, 13.63], [4.406, 0.426, 14.806], [10.074, 1.203, 16.101], [2.19, 6.709, 16.575], [0.656, 6.715, 15.174], [0.122, 2.542, 11.46], [2.282, 1.705, 16.039], [4.249, 7.763, 12.031], [4.074, 4.391, 18.119], [8.478, 5.071, 11.727], [3.516, 8.205, 16.115], [4.435, -0.07, 17.517]]}, "run_times": ["melt and quench of 2 cells with the learned potential PET-MAD, 64 runs (164 atoms): 2,007 to 5,425 s each on 4 vCPUs (AMD EPYC, Intel Xeon).", "r²SCAN relaxation, 127 runs (164 atoms): 134 to 1,088 s each on 16 vCPUs (AMD EPYC, Intel Xeon).", "HSE06 single point, 4 runs (164 atoms): 428 to 749 s each on 16 vCPUs (AMD EPYC)."]}